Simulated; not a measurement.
{"formula": "Ir", "space_group": "Fm-3m", "property": "relaxed structure and ground state", "method": {"name": "revPBE+D3", "program": "dft", "in_general": "The crystal is relaxed with density functional theory in a plane-wave PAW code, using revPBE+D3, with spin. That is revPBE, a GGA functional, with the D3(BJ) correction for dispersion forces. DFT starts from a learned potential's guess (PET-MAD or PET-OMat) where that lies near the starting structure, and from the starting structure too where the guess goes far. A few collinear magnetic orders are tried wherever a moment survives, and the relaxation keeps the starting symmetry unless such an order lowers it. All this is at 0 K, for perfectly ordered crystals, without zero-point energy, spin–orbit coupling or a Hubbard U."}, "structure": {"cell": {"a": 3.825}, "sites": [["Ir", "4a", 0, 0, 0]], "relaxed_in": "revPBE+D3", "starting_structure": "a measured one from the Crystallography Open Database", "before_relaxation": {"space_group": "Fm-3m", "cell": {"a": 3.839}, "sites": [["Ir", "4a", 0, 0, 0]]}}, "values": {"volume_Å3_per_atom": 13.99, "density_g_per_cm3": 22.82, "formation_energy_eV_per_atom": 0.0, "band_gap_eV": 0.0, "magnetic_order": "none"}, "measured": ["Measured at an unlisted temperature: a = 3.839 Å (Wyckoff, Crystal Structures, volume 1, 1963; COD 9008470). The relaxed volume is 1.1% smaller."], "notes_on_the_results": {"notes": ["Relaxed Ir: space group Fm-3m, 1 atom in the primitive cell, 13.99 Å³ per atom, 22.82 g/cm³", "Neighbours: Ir has 12 Ir at 2.70 Å [cuboctahedron].", "Formation energy: 0.000 eV per atom, from fcc Ir (space group Fm-3m).", "Magnetism: no moments. No lower state came from starting with parallel or opposed spins.", "Band gap (revPBE+D3): none, so it is a metal. The density of states at the Fermi level, averaged over about 0.1 eV, is 0.89 per eV per atom."]}, "run_times": {"this_calculation": ["revPBE+D3 single point, 5 runs: from 2 s (1 atom, 9×9×9 k-mesh, spin-polarised) to 6 s (2 atoms, 2,048 k-points, spin-polarised, light settings) on 4 vCPUs, summing to 17 s.", "revPBE+D3 relaxation, 2 runs (1 atom): 4 s (24×24×24 k-mesh, 4 steps) and 9 s (18×18×18 k-mesh, 6 steps) on 4 vCPUs.", "revPBE+D3 single point with band energies (1 atom, 15×15×15 k-mesh, bands at 413 k-points): 1 s on 4 vCPUs (AMD EPYC).", "s-dftd3, D3 dispersion energies at several volumes (1 atom): 2 s on 4 vCPUs (AMD EPYC).", "Together these used 2.2 vCPU-minutes."]}}